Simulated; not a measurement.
{"material": "amorphous Hf₆₆Zr₃₄ oxide", "nominal_atomic_percent": {"Hf": 22.0, "O": 66.67, "Zr": 11.33}, "how_its_cells_were_made": "The learned potential PET-MAD-S 1.6 cooled 6 melts of about 100 atoms (starting temperature 4300 to 4500 K) at 95 to 290 K/ps, with its pressure corrected to DFT's, to 45% of their starting temperature, and then to 300 K in a few ps. VASP, in r²SCAN+rVV10 without spin, then relaxed each glass's atoms and volume at 0 K. Springs kept the hot anions from pairing. So fast a quench leaves more disorder than a real glass has, and the composition may really crystallise or unmix.", "cell": "Number 4 of 6. One cell's values scatter about the glass's.", "atoms_in_the_cell": {"Hf": 22, "O": 66, "Zr": 11}, "structure": {"method": "A learned potential's quench, last relaxed in r²SCAN+rVV10 by our DFT code.", "cubic_cell_side_angstrom": 10.832, "positions_angstrom": {"Hf": [[3.01, 2.47, 0.17], [9.5, 3.44, 2.95], [9.19, 4.0, 6.91], [8.15, 6.86, 2.26], [6.93, 4.26, 4.48], [1.41, 5.83, 7.98], [4.68, 7.24, 2.02], [0.93, 9.18, 5.66], [6.14, 8.06, 4.98], [6.86, 8.92, 8.54], [7.0, 0.65, 4.16], [1.19, 1.86, 4.75], [3.48, 8.26, 7.51], [7.75, 5.91, 9.27], [6.65, 3.65, 1.1], [4.28, 0.04, 9.32], [4.14, 2.73, 3.84], [3.86, 5.96, 4.83], [2.14, 4.75, 2.26], [9.04, 7.3, 6.05], [0.54, 0.01, 10.38], [5.35, 3.26, 7.23]], "O": [[4.65, 7.21, 6.28], [3.57, 8.85, 1.42], [0.94, 3.95, 8.6], [0.04, 1.94, 10.13], [5.42, 1.78, 5.21], [9.83, 7.95, 1.97], [10.79, 7.47, 4.68], [7.31, 3.42, 6.32], [2.98, 0.96, 4.13], [8.88, 6.33, 0.31], [3.14, 6.65, 8.79], [0.65, 6.9, 9.63], [9.18, 4.42, 9.0], [7.53, 10.53, 2.53], [5.97, 7.03, 8.96], [4.8, 4.14, 5.36], [2.99, 9.3, 9.34], [4.28, 0.75, 0.37], [7.79, 4.92, 2.61], [4.67, 3.59, 0.06], [1.61, 9.47, 3.57], [4.95, 1.37, 7.86], [7.85, 10.59, 8.29], [2.85, 9.72, 6.16], [0.46, 0.04, 8.36], [2.34, 5.48, 6.21], [8.08, 7.58, 4.25], [0.15, 4.91, 2.92], [9.64, 9.98, 10.55], [6.54, 7.84, 1.83], [7.27, 8.3, 6.61], [4.01, 6.48, 0.28], [4.03, 5.41, 2.76], [1.69, 6.59, 1.37], [1.58, 4.01, 0.41], [9.97, 8.97, 6.67], [10.56, 5.81, 6.78], [8.33, 0.24, 5.46], [7.91, 2.48, 3.71], [2.57, 1.77, 6.51], [3.85, 4.13, 8.2], [2.02, 6.37, 3.85], [3.13, 2.83, 2.11], [2.29, 3.77, 4.2], [4.31, 7.86, 3.88], [1.84, 0.71, 1.08], [5.91, 9.87, 10.15], [4.98, 9.69, 7.65], [0.36, 0.32, 5.7], [0.04, 2.08, 3.19], [8.53, 7.85, 9.1], [5.05, 0.62, 2.7], [2.58, 1.35, 9.31], [0.99, 8.94, 0.52], [5.74, 3.43, 2.9], [5.66, 10.04, 4.99], [6.36, 4.35, 8.57], [9.76, 2.1, 7.55], [0.29, 3.33, 5.88], [6.04, 6.07, 4.36], [6.56, 5.33, 0.07], [8.12, 5.86, 7.16], [9.11, 4.69, 4.83], [9.05, 3.44, 1.0], [1.56, 7.82, 7.06], [6.91, 1.83, 0.45]], "Zr": [[9.98, 8.0, 10.63], [4.28, 0.32, 6.1], [3.12, 10.67, 2.3], [6.29, 0.13, 1.06], [0.85, 7.82, 2.75], [9.35, 0.13, 7.14], [1.09, 2.0, 7.9], [4.79, 5.31, 9.56], [2.44, 7.68, 10.58], [10.47, 3.79, 10.42], [0.66, 5.24, 4.98]]}}, "density": {"method": "The volume that VASP's r²SCAN+rVV10 gave after the learned potential's quench.", "known_error": "It was 4% from the measured density (root mean square) in 45 oxide glasses and dense films.", "g_per_cm3": 7.82}, "thermal_conductivity": {"method": "Calculated by the harmonic theory of Allen and Feldman, in r²SCAN+rVV10 without spin, by our plane-wave PAW DFT code. That relaxed the cell's atoms again at its volume, to 0.003 eV/Å, and found its force constants by perturbation theory, at 500 eV and Γ. They were interpolated to 4×4×4 wavevectors, with the long-ranged forces of the Born charges. A mode's diffusivity sums its couplings to the others by the heat flux, and we gave that sum's delta function a Gaussian's standard deviation of 1.1 meV, which is four spacings of the lower half of the modes. The modes have Bose–Einstein statistics, and the structure is frozen at every temperature. Anharmonicity, the long free paths of sound waves, any electrons' heat and a film's interfaces are left out.", "known_error": "It usually reads low, and it failed its check on films. For about 55 bulk oxide glasses at room temperature, it gave a median 0.8 of the measured value, and 0.65 to 1.1 for eight in ten. About a quarter of those were measured as diffusivities, which we multiplied by our own heat capacities. For 19 oxide and nitride films the median was 0.8 too, but that range was 0.5 to 1.6, and it predicted the changes between one laboratory's films no better than assuming none. In–Zn and In–Ga–Zn oxides read 0.45 to 0.75, and no oxide of Hf or Zr could be checked. Other temperatures are nearly unchecked, and the cold values can be much lower still, as Si₃N₄'s was at 100 K.", "at_300_k_w_per_m_k": 0.809, "along_x_y_and_z_at_300_k_w_per_m_k": [0.83, 0.807, 0.788], "by_temperature_w_per_m_k": {"100 K": 0.394, "150 K": 0.549, "200 K": 0.665, "250 K": 0.749, "300 K": 0.809, "400 K": 0.883, "500 K": 0.924, "600 K": 0.949}}, "dielectric_response": {"method": "Perturbation theory in r²SCAN+rVV10 by our DFT code, on a shifted 2×2×2 mesh, with the ions' part from the harmonic modes at Γ. One soft mode can dominate that part in a cell.", "known_error": "These weren't themselves checked against measurements. In 356 oxide cells both constants were a median 2% above those of a method in VASP, whose static constant erred by about 25% against measured oxides. That one was 1.6 to 1.8 times too high for five of nine films with much La or Zr, and only 0.4 to 0.6 of the four highest measured constants, those of Nb₂O₅, SrTa₂O₆, LaLuO₃ and a bismuth borate.", "electronic_dielectric_constant": 4.33, "static_dielectric_constant": 19.1, "mean_born_charges_e": {"Hf": 4.97, "O": -2.49, "Zr": 4.97}}, "notes_on_the_results": {"remarks": ["1 of the 6 melts showed Bragg peaks at first, and ended amorphous only when cooled again, faster."]}, "run_times": ["r²SCAN+rVV10 relaxation, perturbation theory with a field and Allen–Feldman sums in our DFT code (99 atoms): 587 s on 16 vCPUs (AMD EPYC)."]}